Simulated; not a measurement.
{"formula": "Ga5P3Se2S", "space_group": "Pmm2", "property": "infrared spectrum", "method": {"name": "r²SCAN, from the harmonic vibrations at Γ and the Born charges", "program": "dft", "known_error": "In our tests of r²SCAN on 200 measured infrared and Raman lines of 41 crystals, half of the frequencies were within 1.6% and nine in ten within 7%, soft ones worst, but no intensity was compared with a measurement."}, "notes": ["By symmetry, the optical modes are 4A2, seen in Raman spectra alone; and 10A1 + 6B1 + 10B2, seen in both Raman and infrared spectra.", "Only a few kinds of bond are examined in naming a mode's motion, so it may also stretch others.", "The lines are at their harmonic, transverse frequencies. Stability away from Γ wasn't calculated. Intensities are areas, averaged over directions and for a mole of the formula as it's written. A relative one has the largest as 100, and is null where symmetry forbids the line. Brackets give the direction of the field that is absorbed. Only the main shares of the kinetic energy are given.", "The remaining notes are on the crystal's structure and ground state.", "The gap in r²SCAN is typically 20 to 30% too narrow, by our tests."], "caution": "Some of these results are doubtful; see the notes after them.", "structure": {"cell": {"a": 3.85, "b": 11.437, "c": 5.493}, "sites": [["Ga", "1a", 0, 0, 0], ["Ga", "2g", 0, 0.3416, 0.0083], ["Ga", "2h", 0.5, 0.1653, 0.4971], ["P", "1c", 0.5, 0, 0.7511], ["P", "2g", 0, 0.1693, 0.2487], ["Se", "2h", 0.5, 0.3456, 0.7293], ["S", "1b", 0, 0.5, 0.2422]], "relaxed_in": "r²SCAN", "starting_structure": "a calculated one, made by putting other elements into a structure from the Materials Project or the Crystallography Open Database and relaxing it with the learned potential PET-OMat"}, "values": {"infrared_active_lines": 26, "strongest_line_cm-1": 359, "its_intensity_km_per_mol": 608, "total_intensity_km_per_mol": 3146, "highest_polar_longitudinal_frequency_cm-1": 420, "lines": [{"frequency_cm-1": 53, "symmetry": "A2", "relative_intensity": null, "raman_active": true, "kinetic_energy": "Ga 54%, Se 40%"}, {"frequency_cm-1": 69, "symmetry": "B2 (∥ b)", "relative_intensity": 0, "raman_active": true, "kinetic_energy": "Ga 49%, Se 41%"}, {"frequency_cm-1": 76, "symmetry": "B1 (∥ a)", "relative_intensity": 0, "raman_active": true, "kinetic_energy": "Ga 59%"}, {"frequency_cm-1": 89, "symmetry": "B1 (∥ a)", "relative_intensity": 8, "raman_active": true, "kinetic_energy": "S 81%"}, {"frequency_cm-1": 99, "symmetry": "B2 (∥ b)", "relative_intensity": 0, "raman_active": true, "kinetic_energy": "Ga 67%, Se 20%"}, {"frequency_cm-1": 99, "symmetry": "A2", "relative_intensity": null, "raman_active": true, "kinetic_energy": "Ga 76%, P 17%"}, {"frequency_cm-1": 105, "symmetry": "A1 (∥ c)", "relative_intensity": 2, "raman_active": true, "kinetic_energy": "Ga 64%, Se 17%"}, {"frequency_cm-1": 107, "symmetry": "B1 (∥ a)", "relative_intensity": 0, "raman_active": true, "kinetic_energy": "Ga 80%, P 20%"}, {"frequency_cm-1": 112, "symmetry": "A1 (∥ c)", "relative_intensity": 0, "raman_active": true, "kinetic_energy": "Se 64%, Ga 32%"}, {"frequency_cm-1": 139, "symmetry": "B2 (∥ b)", "relative_intensity": 0, "raman_active": true, "kinetic_energy": "Ga 75%"}, {"frequency_cm-1": 152, "symmetry": "A1 (∥ c)", "relative_intensity": 6, "raman_active": true, "kinetic_energy": "Ga 76%, S 15%"}, {"frequency_cm-1": 156, "symmetry": "B2 (∥ b)", "relative_intensity": 0, "raman_active": true, "kinetic_energy": "Ga 61%, Se 22%"}, {"frequency_cm-1": 198, "symmetry": "A1 (∥ c)", "relative_intensity": 5, "raman_active": true, "kinetic_energy": "Ga 52%, Se 32%"}, {"frequency_cm-1": 205, "symmetry": "B1 (∥ a)", "relative_intensity": 56, "raman_active": true, "kinetic_energy": "Se 55%, Ga 45%"}, {"frequency_cm-1": 206, "symmetry": "A2", "relative_intensity": null, "raman_active": true, "kinetic_energy": "Se 53%, Ga 47%"}, {"frequency_cm-1": 223, "symmetry": "B2 (∥ b)", "relative_intensity": 0, "raman_active": true, "kinetic_energy": "Ga 64%, Se 31%"}, {"frequency_cm-1": 236, "symmetry": "B2 (∥ b)", "relative_intensity": 22, "raman_active": true, "kinetic_energy": "Ga 51%, Se 48%"}, {"frequency_cm-1": 244, "symmetry": "A1 (∥ c)", "relative_intensity": 1, "raman_active": true, "kinetic_energy": "Ga 94%"}, {"frequency_cm-1": 251, "symmetry": "A1 (∥ c)", "relative_intensity": 15, "raman_active": true, "kinetic_energy": "Se 54%, Ga 41%"}, {"frequency_cm-1": 341, "symmetry": "B2 (∥ b)", "relative_intensity": 9, "raman_active": true, "kinetic_energy": "P 86%", "motion": "stretches Ga–P"}, {"frequency_cm-1": 349, "symmetry": "A1 (∥ c)", "relative_intensity": 27, "raman_active": true, "kinetic_energy": "P 39%, S 35%, Ga 25%"}, {"frequency_cm-1": 356, "symmetry": "B1 (∥ a)", "relative_intensity": 14, "raman_active": true, "kinetic_energy": "P 78%, Ga 22%", "motion": "stretches Ga–P"}, {"frequency_cm-1": 357, "symmetry": "A2", "relative_intensity": null, "raman_active": true, "kinetic_energy": "P 76%, Ga 24%", "motion": "stretches Ga–P"}, {"frequency_cm-1": 358, "symmetry": "A1 (∥ c)", "relative_intensity": 87, "raman_active": true, "kinetic_energy": "P 81%, Ga 17%", "motion": "stretches Ga–P"}, {"frequency_cm-1": 359, "symmetry": "B2 (∥ b)", "relative_intensity": 100, "raman_active": true, "kinetic_energy": "P 70%, Ga 24%", "motion": "stretches Ga–P"}, {"frequency_cm-1": 360, "symmetry": "B1 (∥ a)", "relative_intensity": 88, "raman_active": true, "kinetic_energy": "P 74%, Ga 26%", "motion": "stretches Ga–P"}, {"frequency_cm-1": 363, "symmetry": "A1 (∥ c)", "relative_intensity": 6, "raman_active": true, "kinetic_energy": "P 51%, Ga 26%, S 23%", "motion": "stretches Ga–P"}, {"frequency_cm-1": 384, "symmetry": "B2 (∥ b)", "relative_intensity": 37, "raman_active": true, "kinetic_energy": "P 76%, Ga 20%", "motion": "stretches Ga–P"}, {"frequency_cm-1": 390, "symmetry": "A1 (∥ c)", "relative_intensity": 5, "raman_active": true, "kinetic_energy": "P 80%, Ga 17%", "motion": "stretches Ga–P"}, {"frequency_cm-1": 406, "symmetry": "B2 (∥ b)", "relative_intensity": 27, "raman_active": true, "kinetic_energy": "S 65%, Ga 23%", "motion": "stretches Ga–S"}]}, "ground_state": {"method": "r²SCAN", "program": "dft", "energy_above_hull_meV_per_atom": 5, "magnetic_order": "none"}, "notes_on_the_results": {"notes": ["The second strongest line, at 360 cm⁻¹, is 88% as strong as the strongest, so a small error could make them change places.", "The Born charges, as means over directions and each element's atoms, are 2.36 for Ga, −2.00 for P, −1.85 for Se and −2.08 for S. A line's dipole needn't follow from the mean Born charges, since their principal values run from 1.81 to 3.03 for Ga, from −2.41 to −0.92 for Se and from −3.57 to −1.06 for S."]}, "run_times": {"this_property": ["r²SCAN DFPT Γ-point phonons, permittivity and Born charges with their ground state (11 atoms, 64 k-points, 216-point k-mesh for the density and further k-points of its own for the field's response): 56 s on 16 vCPUs (AMD EPYC)."]}}